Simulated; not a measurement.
{"formula": "Pu2MnH6", "space_group": "Fm-3m", "property": "magnetic ground state among collinear orders", "method": {"name": "r²SCAN", "program": "dft", "known_error": "On compounds of Ce, Yb and the actinides in our tests, it told rightly whether a magnet has a net moment or is an antiferromagnet in 29 of 41, and gave moments to 30 of 43 that have no magnetic order."}, "notes": ["The moments are spins alone, and a site's is that within a sphere whose radius is about 0.4 of its atom's shortest bond.", "The values with spin–orbit coupling rest on a further run, with no atom moved and the spins started along c. All the others leave it out. A small change in an actinide's spin doesn't show that the coupling matters little.", "The polarisation is averaged over about 0.1 eV.", "A partly filled 5f shell has several states in r²SCAN, and a calculation can end in one that is up to 0.1 eV per atom above the lowest, with another gap and another ranking of the magnetic orders. In our tests, r²SCAN's volumes for metals with moments on plutonium ran from 6% too small to 10% too large.", "The moments on plutonium are the spins alone, without the orbital moment, which opposes the spin and is usually as large or larger. The real moments on plutonium, and their order, may be quite different, and in many such metals they vanish. With five 5f electrons plutonium's real moment is about 1 μB at most, and with six it is zero, so a larger spin here doesn't mean a larger real moment.", "r²SCAN can give a metal moments that are too large, or that the real one lacks, and can choose the wrong order."], "caution": "Some of these results are doubtful; see the notes after them.", "structure": {"cell": {"a": 7.115}, "sites": [["Pu", "8c", 0.25, 0.25, 0.25], ["Mn", "4a", 0, 0, 0], ["H", "24e", 0.2361, 0, 0]], "relaxed_in": "r²SCAN", "starting_structure": "a calculated one from the Alexandria database"}, "values": {"magnetic_order": "ferrimagnetic", "kind_of_order_is_decided_in_this_method": true, "net_moment_μB_per_formula_unit": 11.0, "magnetisation_T": 1.42, "site_moments_μB": {"Pu": [4.81, 4.74], "Mn": -0.28}, "spin_polarisation_at_fermi_level_percent": 100, "whole_band_gap_of_the_insulating_spin_eV": 1.71, "with_spin_orbit": {"sizes_of_spin_moments_μB": {"Pu": 4.6, "Mn": 0.26}, "net_spin_moment_μB_per_formula_unit": 10.7}, "without_it_on_the_same_k_points": {"sizes_of_spin_moments_μB": {"Pu": 4.78, "Mn": 0.28}, "net_spin_moment_μB_per_formula_unit": 11.0}, "list_of_orders_from_another_structure_or_filling": [{"order": "parallel spins on Pu with Mn opposed", "energy_meV_per_magnetic_atom": 0}, {"order": "spins opposed in 1/3 of the Pu–Pu pairs at 3.54 Å and half at 5.01 Å", "energy_meV_per_magnetic_atom": 8.7}, {"order": "spins opposed in half of the Pu–Pu pairs at 3.54 Å and half at 5.01 Å", "energy_meV_per_magnetic_atom": 28}, {"order": "spins opposed in 2/3 of the Pu–Pu pairs at 3.54 Å and 2/3 at 5.01 Å", "energy_meV_per_magnetic_atom": 40}, {"order": "spins opposed in all of the Pu–Pu pairs at 3.54 Å and none at 5.01 Å", "energy_meV_per_magnetic_atom": 152}]}, "ground_state": {"method": "r²SCAN", "program": "dft", "energy_above_hull_meV_per_atom": 69}, "notes_on_the_results": {"notes": ["By their coarse meshes of k-points, the list's energies can be several meV off.", "The runs in the list of orders had another structure, spin state or filling of the orbitals than the ground state, so their energies don't measure the coupling of its spins.", "This is the lowest state found from 13 collinear starts. The list's distances and energies, per Pu, are from rougher runs with fewer k-points, on the structure to which parallel spins first relaxed. With the two compared states relaxed and with the full k-points, the best other state of short period whose large spins aren't parallel (spins opposed in 2/3 of the pairs at 3.54 Å and 2/3 at 5.01 Å) lies 136 meV per Pu higher. An order that turns over less often, as with two layers up and two down, or unevenly, as with one spin in four, lies closer to parallel spins, at +78 meV per Pu with the full k-points, but isn't counted as the best other state. At least one more order whose period is longer than the shortest in its direction lies closer too, and isn't counted either. The list leaves out further states, from +42 up.", "Parallel spins gain 91 meV per Pu by a distortion that changes the crystal's symmetry, to which an opposed order led. Much of that gain may come from another filling of the f orbitals, and not from the atoms' moves.", "A distortion to a lower symmetry strains the crystal by up to 0.3% and shifts atoms by up to 0.02 Å, which is averaged out in the structure that is given. Before that averaging, half of Pu has 12 H at 2.49 to 2.53 Å and half has 12 H at 2.51 to 2.54 Å.", "Another order, which lay 28 meV per Pu above parallel spins in the rougher runs, has no final run on this state's structure. So their lead may be smaller.", "It is a half-metal, with its gap in the minority spin. DFT can miss strong correlation in the 5f bands of plutonium, so the real states at the Fermi level may be quite different."]}}